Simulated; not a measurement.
{"formula": "C5H3NO5", "space_group": "C2/c", "property": "effective masses", "method": {"name": "r²SCAN+rVV10 without spin–orbit coupling or phonons, as the bare bands' conductivity masses, averaged over each edge's carriers at 300 K", "program": "The DFT code and BoltzTraP2 26.3.1", "known_error": "We have no test on crystals of molecules or on bands as narrow as its electrons', whose masses depend strongly on the functional, and whose real carriers often hop as small polarons."}, "notes": ["A carrier's mass is the harmonic mean over directions.", "The distance to the next band is the least at one k-point, among the states within 0.1 eV of the edge.", "Values are capped at 50 mₑ. A heavier mass is only rough, and the interpolation's noise can make it far too light.", "Coordinates of k are in the reciprocal axes of the conventional cell.", "The remaining notes are on the crystal's structure and ground state.", "In a crystal of molecules, the gap in r²SCAN+rVV10 was typically 35 to 45% narrower than by G₀W₀ in our tests."], "values": {"electron_mass_mₑ": 12, "electron_masses_by_direction_mₑ": {"along b": 4.8, "at 7° from c": 29, "at 7° from the normal to the bc plane": "over 50"}, "electron_density_of_states_mass_mₑ": 11, "effective_density_of_conduction_states_at_300_K_per_cm3": 8.7e+20, "conduction_bottom_at": "Γ", "distance_to_the_next_conduction_band_eV": 0.0, "hole_mass_mₑ": 2.6, "hole_masses_by_direction_mₑ": {"along b": 1.1, "at 7° from the normal to the bc plane": 3.9, "at 7° from c": "over 50"}, "hole_density_of_states_mass_mₑ": 4.5, "effective_density_of_valence_states_at_300_K_per_cm3": 2.4e+20, "valence_top_at": "zone-boundary point k = (1, 0, 0)", "distance_to_the_next_valence_band_eV": 0.0}, "structure": {"cell": {"a": 21.139, "b": 5.628, "c": 10.333, "beta": 108.18}, "sites": [["C", "8f", 0.0561, 0.2263, 0.1071], ["C", "8f", 0.0995, 0.398, 0.198], ["C", "8f", 0.1259, 0.3941, 0.3372], ["C", "8f", 0.1607, 0.2916, 0.7529], ["C", "8f", 0.1661, 0.4019, 0.8738], ["H", "8f", 0.0078, 0.1473, 0.9243], ["H", "8f", 0.1177, 0.2593, 0.4043], ["H", "8f", 0.195, 0.3436, 0.9741], ["O", "8f", 0.0379, 0.2787, 0.9776], ["O", "8f", 0.0403, 0.0454, 0.157], ["O", "8f", 0.1205, 0.4076, 0.6447], ["O", "8f", 0.1773, 0.0118, 0.6078], ["O", "8f", 0.23, 0.018, 0.3252], ["N", "8f", 0.1912, 0.0825, 0.7261]], "relaxed_in": "r²SCAN+rVV10", "starting_structure": "a measured one from the Crystallography Open Database"}, "ground_state": {"method": "r²SCAN+rVV10", "program": "dft", "energy_above_hull_meV_per_atom": 466, "magnetic_order": "none"}, "notes_on_the_results": {"notes": ["The conduction band comes within 0.02 eV of its bottom at the zone-boundary point k = (1, 0, 0) too.", "Electrons, whose edge lies at Γ: 4.84 mₑ along b, 29.1 at 7° from c and 59 at 7° from the normal to the bc plane, with a harmonic mean of 11.6. Their band comes within 0.02 eV of that edge at the zone-boundary point k = (1, 0, 0), where the gap counts as direct. Their density-of-states mass, with all bands and valleys, is 10.6 mₑ. At the edge's own wavevector, the next band lies 0.06 eV higher. Among the states within 0.1 eV of the edge, that vertical distance falls to zero.", "Holes, whose edge lies at the zone-boundary point k = (1, 0, 0): 1.15 mₑ along b, 3.92 at 7° from the normal to the bc plane and 84 at 7° from c, with a harmonic mean of 2.63. Their density-of-states mass, with all bands and valleys, is 4.55 mₑ. At the edge's own wavevector, the next band lies 0.07 eV lower. Among the states within 0.1 eV of the edge, that vertical distance falls to zero.", "The remaining notes are on the crystal's structure and ground state.", "Its volume ends 5% smaller than in the measured structure from which it began. The calculation leaves out thermal and zero-point expansion."]}, "run_times": {"this_property": ["r²SCAN+rVV10 single point with band energies, 5 runs (56 atoms, 16 k-points): from 25 s (bands at 33 k-points) to 2.5 min (bands at 320 k-points) on 16 vCPUs, summing to 7.6 min.", "BoltzTraP2, band interpolation and Boltzmann transport (56 atoms, 8 bands, 427 irreducible k-points): 4 s on 4 vCPUs (AMD EPYC).", "Together these used 2.0 vCPU-hours."]}}